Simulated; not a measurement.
{"formula": "Sc2ZrNi4Si4", "space_group": "Immm", "property": "orbital make-up of the electronic states", "method": {"name": "r²SCAN, with Löwdin's projections of the states", "program": "our DFT code", "known_error": "In our tests on 61 crystals, our DFT code and VASP agreed within 0.05 eV on a centre and 1 point on a share nine times in ten, but another choice of orbitals often changes a share by 10 to 60% of itself, and typically moves a centre by 0.1 eV, or by 0.3 for an early metal's d and 0.7 for a metal's p."}, "notes": ["Our DFT code projects the states on free atoms' orbitals, made orthogonal by Löwdin's method, and our own script averages over energy, so counts and shares are approximate.", "A shell's centre is the mean energy of the middle 80% of its filled states, over all its element's atoms, and its marks are the means around their 10% and 90% points. Its count includes its share of the bonds, so a formally empty shell has one too.", "Energies are from the Fermi level, and states are counted down to −12 eV, or −17 for Sc 3d, Zr 4d and Si 3p. A shell may have gaps between its marks, so its centre is a mean and needn't be a level. Weight in a distant band can pull a mark far out, and the centre too.", "Densities of states are of both spins, and are converged to about 5%, except beside narrow peaks and in dips. Those at the Fermi level are averaged over about 0.1 eV, so beside a steep edge they take in its tail.", "The rest of the states lies in shells that aren't named, such as most elements' outer s, or in no orbital, as between the atoms. Most metals' empty p shells aren't projected on, so their neighbours' counts and shares take in part of that weight.", "The d shell of Sc is wide enough to take in part of the neighbours' states, so its weight in the filled states and at the Fermi level can be too high."], "structure": {"cell": {"a": 3.821, "b": 6.41, "c": 12.604}, "sites": [["Sc", "4i", 0, 0, 0.3737], ["Zr", "2b", 0, 0.5, 0.5], ["Ni", "8l", 0, 0.197, 0.1776], ["Si", "4g", 0, 0.3064, 0], ["Si", "4j", 0.5, 0, 0.2185]], "relaxed_in": "r²SCAN", "starting_structure": "a calculated one from the Open Quantum Materials Database"}, "values": {"filled_shells": {"Sc 3d": {"electrons_per_atom": 2.0, "centre_eV": -2.4, "lower_mark_eV": -6.9, "upper_mark_eV": -0.4}, "Zr 4d": {"electrons_per_atom": 3.2, "centre_eV": -2.42, "lower_mark_eV": -6.4, "upper_mark_eV": -0.4}, "Ni 3d": {"electrons_per_atom": 8.9, "centre_eV": -2.31, "lower_mark_eV": -3.9, "upper_mark_eV": -1.0}, "Si 3p": {"electrons_per_atom": 3.2, "centre_eV": -3.44, "lower_mark_eV": -6.0, "upper_mark_eV": -0.8}}, "states_at_the_fermi_level_per_eV_per_atom": 0.52, "mean_states_per_eV_per_atom_in_ranges_from_the_fermi_level": {"−1.5 to 0 eV": 0.76, "−0.3 to 0 eV": 0.54, "0 to 0.3 eV": 0.47, "0 to 1.5 eV": 0.39}, "shares_at_the_fermi_level_percent": {"Ni 3d": 40, "Si 3p": 19, "Sc 3d": 18, "Zr 4d": 17, "the rest": 7}, "states_at_the_fermi_level_per_eV_per_atom_of_its_element": {"Sc 3d": 0.51, "Zr 4d": 0.94, "Ni 3d": 0.57, "Si 3p": 0.27}}, "ground_state": {"method": "r²SCAN", "program": "our DFT code", "energy_above_hull_meV_per_atom": 0, "magnetic_order": "none"}, "notes_on_the_results": {"notes": ["Within 1.5 eV of the Fermi level the density of states, per eV and atom and averaged over about 0.1 eV, is highest (1.15) at −1.35 eV. Within 1.5 eV of the Fermi level it is lowest (0.19) at +0.40 eV."]}, "run_times": {"this_property": ["Our DFT code, r²SCAN single point with density of states (11 atoms, 10×10×10 k-mesh, 18×18×18 k-mesh for the density of states): 64 s on 16 vCPUs (AMD EPYC)."]}}